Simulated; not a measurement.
{"formula": "Ag2HgSiTe2Se2", "space_group": "Fmm2", "property": "quasiparticle band gap", "method": {"name": "G₀W₀ from HSE06, without phonons or spin–orbit coupling, but for the values that name the coupling", "program": "dft", "known_error": "In our tests on six crystals whose gaps in r²SCAN are too narrow to start from, G₀W₀ from HSE06 without spin–orbit coupling was 0.1 to 0.5 eV wider than the measured gap."}, "notes": ["For the gap with spin–orbit coupling, each band edge is moved as the coupling moves it in r²SCAN.", "The DFT code gives the quasiparticle levels, and our own scripts extrapolate them in plane waves and k-points and interpolate them onto a denser mesh of k-points.", "Coordinates of k are in the reciprocal axes of the conventional cell."], "caution": "Some of these results are doubtful; see the notes after them.", "values": {"band_gap_eV": 0.91, "gap_type": "indirect", "valence_top_at": "zone-boundary point k = (1, 0, 0)", "conduction_bottom_at": "Γ", "least_direct_gap_eV": 1.03, "least_direct_gap_at": "Γ", "numerical_error_eV": 0.07, "quasiparticle_weight_at_valence_top": 0.77, "quasiparticle_weight_at_conduction_bottom": 0.79, "gap_between_the_same_states_in_HSE06_eV": 0.64, "gap_between_the_same_states_with_bare_exchange_eV": 5.6, "band_gap_with_spin_orbit_eV": 0.94, "gap_type_with_spin_orbit": "indirect, but nearly direct", "least_direct_gap_with_spin_orbit_eV": 0.98}, "structure": {"cell": {"a": 8.542, "b": 8.739, "c": 12.099}, "sites": [["Ag", "8b", 0.25, 0.25, 0], ["Hg", "4a", 0, 0, 0.2464], ["Si", "4a", 0, 0, 0.7229], ["Te", "8c", 0, 0.2215, 0.8571], ["Se", "8d", 0.2218, 0, 0.617]], "relaxed_in": "r²SCAN+rVV10", "starting_structure": "a calculated one from the Open Quantum Materials Database"}, "ground_state": {"method": "r²SCAN+rVV10", "program": "dft", "energy_above_hull_meV_per_atom": 77, "band_gap_eV": 0.14, "band_gap_with_spin_orbit_eV": 0.16, "magnetic_order": "none"}, "notes_on_the_results": {"notes": ["Those differ slightly, which adds to the error of any difference between the runs, and can by itself fail a check.", "On 64 k-points, with the screening and the empty bands cut off at 100 eV, G₀W₀'s gap is an unconverged 0.84 eV. Extrapolating the mesh, from 32 and 64 points, changes that by +0.05 eV. Extrapolating the basis, by runs with harder PAW files and cutoffs of up to 260 eV on a coarser mesh, and by a remainder that is fitted to higher cutoffs in small cells, changes it by +0.03 eV. The numerical error is about ±0.07 eV, mostly from the basis.", "Spin–orbit coupling changes r²SCAN's gap by under 0.02 eV.", "With the coupling, r²SCAN's least direct gap is 0.25 eV. Its bands are taken not to be inverted, since the states on the gap's two sides don't exchange their weights on the elements."]}, "run_times": {"this_property": ["G₀W₀@HSE06 quasiparticle energies with their ground state (8 atoms, 32 k-points, 576 bands, 100 eV screening cutoff): 82 s on 16 vCPUs (Intel Xeon).", "G₀W₀@HSE06 quasiparticle energies with their ground state (8 atoms, 4×4×4 k-mesh, 576 bands, 100 eV screening cutoff): 74 s on 60 vCPUs (AMD EPYC).", "G₀W₀@HSE06 quasiparticle energies with their ground state (8 atoms, 4 k-points, 576 bands, 100 eV screening cutoff): 41 s on 4 vCPUs (Intel Xeon).", "G₀W₀@HSE06 quasiparticle energies with their ground state, 3 runs (8 atoms, 4 k-points): from 3.6 min (615 bands, 105 eV screening cutoff) to 50 min (2,213 bands, 260 eV screening cutoff) on 16 vCPUs, summing to 62 min.", "r²SCAN+rVV10 single point with band energies, 2 runs (8 atoms, 5×5×5 k-mesh): 11 s (bands at 2 k-points) and 17 s (bands at 10 k-points) on 4 vCPUs (AMD EPYC).", "r²SCAN single point, 2 runs (8 atoms): 12 s (45 k-points) and 30 s (180 k-points) on 4 vCPUs (AMD EPYC).", "r²SCAN single point with band energies (8 atoms, 5×5×5 k-mesh, bands at 115 k-points): 16 s on 16 vCPUs (AMD EPYC).", "r²SCAN single point with band energies (8 atoms, 5×5×5 k-mesh, bands at 8 k-points): 22 s on 4 vCPUs (AMD EPYC).", "r²SCAN+SOC single point with band energies, 2 runs (8 atoms, 75 k-points): 13 s (bands at 8 k-points) and 44 s (with a search for the band edges over many further k-points) on 16 vCPUs (Intel Xeon).", "r²SCAN single point with band energies, 2 runs (8 atoms): 9 s (75 k-points, bands at 8 k-points) and 16 s (5×5×5 k-mesh, bands at 2 k-points) on 4 vCPUs (Intel Xeon).", "Together these used 19 vCPU-hours."]}}